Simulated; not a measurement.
{"material": "amorphous SiO₂/largely crystalline HfO₂ with an oxide layer of 75% Dy and 25% Tl", "family": "dipole layers between amorphous silica and largely crystalline hafnia", "design": {"dopant": "Tl", "codopant": "Dy", "share": 75}, "added_cations_1e14_per_cm2": {"Dy": 5.44, "Tl": 1.81}, "method": "Learned potentials made this structure. NEP89 quenched the two films, and PET-MAD relaxed them, and then, with every mass set to 25 u, melted the middle of the stack at 5000 K, held it at 3200 K for 4.5 ps, cooled it to 1400 K in 9 ps and then to 100 K, and relaxed it. r²SCAN in our DFT code at 500 eV (PAW, Γ point, dipole correction) then relaxed it for up to 12 steps, towards 0.12 eV/Å. Atoms tagged 0 stayed where the potentials put them, and those tagged 2 moved as one body. The undoped stacks' and crystalline oxides' values were calculated beforehand in our DFT code, with the same PAW files. A threshold shift is the vacuum step of a blank, which is the same stack with a layer of HfO₂, less this stack's. The learned potential is poor for open 4f shells, so it melted Y in place of Dy, and only the DFT relaxation tells the two apart. There Dy is trivalent, with its 4f electrons held in the core, so their levels are left out of the gap.", "check_against_measurements": "This method missed its check: for six elements, differences between mean shifts were 0.32 V off, where 0.25 was allowed and predicting no change gives 0.44. That supports a large change's direction, and not its size. The other quantities are unchecked. Measured with Dy alone, in other stacks: about −0.25 V from a 1 nm cap, of which an unknown share reached the interface (Van Elshocht et al., Journal of Vacuum Science and Technology B 27, 209, 2009). No measured shift was compared for Tl.", "limits": "There is no silicon channel, gate metal or fixed charge, and the layer was put at the interface by hand. The potentials have no explicit long-range electrostatics. PET-MAD's energies favour large dipoles more than r²SCAN's do, so it probably exaggerates differences between layers. The slab's free faces can set its gap. The melt's height is fixed by an assumed volume for each oxide, which the added thickness mostly repeats.", "note": "This is one small glass. Its step scatters from glass to glass by 0.6 to 1.2 V, depending on the layer, so only the mean of many is a prediction. A state's shares are as our DFT code divides it among the atoms, and another division would give other shares.", "caution": "Some of these results are doubtful; see the notes after them.", "zero_of_the_shifts": "The blank only adds HfO₂ to HfO₂, which should shift nothing, yet its vacuum step lies 0.26 ± 0.05 V from that of the stack with no layer, for an unknown cause. So the zero of these shifts is unsure by about that much, and those from the blank were mostly more negative than the measured ones.", "threshold_shift_of_all_cells_V": {"mean": -0.504, "standard_error": 0.078, "cells": 124, "mean_from_the_stack_with_no_layer": -0.222}, "r2SCAN": {"vacuum_step_hafnia_less_silica_eV": -0.459, "slab_gap_eV": 3.809, "highest_filled_state_shares": {"O": 0.82, "Si": 0.01, "Hf": 0.03, "Tl": 0.12, "Dy": 0.01}, "lowest_empty_state_shares": {"O": 0.5, "Si": 0.06, "Hf": 0.16, "Tl": 0.19, "Dy": 0.1}, "threshold_shift_V": -1.485, "largest_force_left_eV_per_angstrom": 0.077, "dopants": {"Dy": {"effective_coordination_number": 4.78, "oxygen_bond_angstrom": 2.24, "share_of_its_oxygens_on_Si": 0.52, "share_of_its_oxygens_on_Hf": 0.44}, "Tl": {"effective_coordination_number": 5.16, "oxygen_bond_angstrom": 2.661, "share_of_its_oxygens_on_Si": 0.67, "share_of_its_oxygens_on_Hf": 0.42}}, "Si_O_Si_bridges": 42, "oxygens_on_one_Si": 12, "O_O_bonds": 0}, "structure_from_the_learned_potentials": {"cell_angstrom": [10.5, 10.5, 29.0], "elements": "O O O O O Si Si O Si Si Si Si O O O O O O Si O O O Si O Si Si O Si Si O O O O O O Si O O O O Si O O O O Si Si Si O O O Si Si Si O O O O O O O Si O O O Si O O Si Si O O Hf Hf O Hf Hf O Hf O O O O O Hf O O O O Hf O O Hf Hf Hf Hf Hf O Hf O O Hf Hf O O O O O O O O Hf O O Hf O Hf O O O O O Hf O O Hf O O O O O Hf O O O O Hf O Hf O O O Hf O Tl O O Dy Dy O O Dy Dy Dy O Tl O O Dy O O O", "tags": "111000101010110100111100010011000101110011101011010100111101110001110000212121122211121111122121111122212111222222222221211111122122211121121222111111111111111111", "positions_angstrom": [[7.878, 0.502, 10.13], [1.633, 8.096, 10.071], [8.871, 10.133, 12.467], [3.056, 2.138, 5.186], [9.836, 2.84, 7.479], [6.588, 8.017, 8.436], [9.359, 8.719, 11.793], [6.633, 6.939, 7.232], [2.992, 8.267, 9.268], [5.746, 5.693, 6.744], [4.633, 3.449, 11.209], [9.728, 3.36, 5.925], [9.554, 9.082, 10.201], [1.416, 1.772, 12.123], [7.892, 8.933, 8.281], [3.955, 2.221, 11.956], [4.562, 0.267, 6.354], [6.863, 2.815, 7.419], [5.473, 8.107, 11.185], [0.66, 3.77, 10.411], [6.007, 3.859, 12.002], [5.311, 6.72, 12.089], [1.737, 2.535, 6.02], [1.404, 1.349, 7.096], [3.181, 6.99, 6.599], [10.433, 5.137, 9.894], [0.522, 5.616, 8.428], [4.098, 9.515, 7.22], [8.317, 0.924, 11.647], [3.327, 0.376, 13.556], [2.936, 9.624, 8.372], [5.341, 8.984, 8.109], [10.031, 4.957, 6.05], [9.419, 2.099, 11.54], [1.696, 6.51, 6.198], [0.429, 2.277, 10.95], [6.489, 7.494, 9.992], [2.618, 6.986, 12.337], [3.284, 7.019, 8.234], [5.412, 4.876, 8.105], [2.779, 1.813, 13.055], [0.578, 1.402, 9.594], [4.094, 8.371, 10.428], [1.871, 3.975, 6.789], [3.716, 4.779, 11.408], [6.883, 3.196, 5.824], [3.874, 5.979, 12.531], [0.63, 7.889, 16.816], [3.531, 8.483, 6.098], [7.921, 4.12, 13.416], [0.426, 2.668, 5.064], [1.304, 7.392, 11.482], [5.512, 3.273, 8.219], [0.095, 1.511, 8.052], [8.834, 5.058, 10.012], [8.398, 7.504, 12.163], [0.4, 6.133, 11.098], [0.377, 8.407, 12.347], [6.562, 4.777, 5.695], [2.561, 2.859, 14.272], [7.115, 1.527, 12.595], [8.736, 9.998, 9.129], [9.449, 0.382, 7.954], [4.343, 6.039, 6.019], [8.344, 2.953, 5.217], [6.75, 3.025, 13.249], [5.206, 2.976, 9.775], [5.897, 9.337, 12.072], [0.892, 5.282, 6.89], [4.426, 1.811, 5.977], [4.299, 2.592, 7.4], [5.72, 2.302, 5.129], [7.414, 1.815, 23.506], [0.318, 2.709, 19.782], [2.162, 0.672, 23.925], [0.441, 8.22, 19.828], [3.914, 1.822, 23.505], [5.66, 9.489, 20.305], [8.847, 1.253, 17.4], [2.159, 5.925, 23.933], [0.411, 3.075, 21.927], [9.162, 8.365, 23.874], [2.29, 4.61, 16.512], [7.161, 9.49, 18.213], [3.917, 2.838, 19.817], [5.666, 0.671, 23.928], [4.077, 4.188, 18.285], [3.842, 6.744, 18.07], [2.123, 1.712, 19.843], [7.317, 2.89, 19.806], [9.16, 4.233, 20.299], [0.409, 5.6, 22.118], [3.909, 7.075, 23.503], [2.249, 0.333, 18.248], [9.162, 9.733, 22.396], [5.71, 5.534, 18.455], [7.502, 8.213, 19.77], [5.663, 4.271, 20.249], [9.186, 5.489, 18.684], [3.958, 9.464, 18.248], [9.159, 5.923, 23.936], [0.411, 1.818, 23.506], [5.663, 9.736, 22.4], [6.958, 1.723, 18.007], [5.661, 5.927, 23.932], [2.112, 6.942, 19.891], [2.125, 9.486, 20.224], [2.228, 4.227, 20.194], [7.414, 0.35, 22.108], [5.661, 3.114, 23.88], [9.162, 3.11, 23.888], [2.161, 9.739, 22.397], [2.158, 8.366, 23.869], [0.411, 8.326, 21.916], [7.412, 7.072, 23.505], [0.411, 0.353, 22.11], [9.161, 4.482, 22.413], [7.421, 3.073, 21.927], [5.658, 8.368, 23.875], [5.661, 1.691, 20.211], [3.912, 8.327, 21.917], [0.355, 4.148, 18.326], [2.238, 5.356, 18.467], [5.5, 5.587, 16.39], [9.002, 1.786, 19.608], [5.606, 0.294, 18.728], [1.987, 7.829, 15.959], [7.416, 8.322, 21.918], [3.91, 5.6, 22.12], [4.034, 1.494, 18.246], [3.915, 0.353, 22.112], [5.662, 4.488, 22.41], [2.163, 3.113, 23.88], [8.52, 10.436, 16.032], [9.267, 6.918, 20.026], [0.789, 9.136, 17.932], [0.41, 7.074, 23.502], [5.694, 7.033, 19.823], [3.854, 8.094, 19.748], [9.16, 0.666, 23.926], [9.21, 9.396, 20.244], [7.413, 5.599, 22.119], [2.159, 4.486, 22.409], [3.913, 3.075, 21.923], [8.462, 4.874, 15.63], [2.217, 0.963, 16.395], [7.464, 4.361, 18.355], [7.609, 5.632, 11.621], [1.067, 2.787, 16.241], [7.642, 6.891, 18.053], [9.37, 2.679, 16.152], [7.69, 8.523, 16.316], [5.422, 0.007, 13.799], [4.102, 7.316, 15.88], [5.624, 8.849, 15.264], [0.767, 10.079, 14.604], [0.368, 1.439, 18.05], [0.441, 6.653, 17.945], [4.191, 3.934, 15.599], [5.75, 2.592, 14.431], [9.775, 7.913, 15.974], [4.016, 5.637, 14.093]]}, "structure_after_r2SCAN": {"cell_angstrom": [10.5, 10.5, 29.0], "elements": "O O O O O Si Si O Si Si Si Si O O O O O O Si O O O Si O Si Si O Si Si O O O O O O Si O O O O Si O O O O Si Si Si O O O Si Si Si O O O O O O O Si O O O Si O O Si Si O O Hf Hf O Hf Hf O Hf O O O O O Hf O O O O Hf O O Hf Hf Hf Hf Hf O Hf O O Hf Hf O O O O O O O O Hf O O Hf O Hf O O O O O Hf O O Hf O O O O O Hf O O O O Hf O Hf O O O Hf O Tl O O Dy Dy O O Dy Dy Dy O Tl O O Dy O O O", "tags": "111000101010110100111100010011000101110011101011010100111101110001110000212121122211121111122121111122212111222222222221211111122122211121121222111111111111111111", "positions_angstrom": [[7.966, 0.555, 10.114], [1.62, 8.058, 10.041], [8.934, 10.167, 12.44], [3.056, 2.138, 5.186], [9.836, 2.84, 7.479], [6.588, 8.017, 8.436], [9.392, 8.739, 11.788], [6.633, 6.939, 7.232], [2.987, 8.267, 9.268], [5.746, 5.693, 6.744], [4.752, 3.468, 11.189], [9.728, 3.36, 5.925], [9.56, 9.061, 10.184], [1.624, 1.784, 12.008], [7.892, 8.933, 8.281], [4.172, 2.201, 11.936], [4.562, 0.267, 6.354], [6.863, 2.815, 7.419], [5.489, 8.148, 11.152], [0.747, 3.784, 10.365], [6.119, 3.936, 11.952], [5.331, 6.78, 12.063], [1.737, 2.535, 6.02], [1.404, 1.349, 7.096], [3.181, 6.99, 6.599], [10.443, 5.116, 9.881], [0.522, 5.616, 8.428], [4.098, 9.515, 7.22], [8.44, 0.973, 11.617], [3.482, 0.375, 13.48], [2.936, 9.624, 8.372], [5.341, 8.984, 8.109], [10.031, 4.957, 6.05], [9.582, 2.106, 11.565], [1.696, 6.51, 6.198], [0.562, 2.29, 10.92], [6.497, 7.482, 9.976], [2.623, 6.927, 12.265], [3.284, 7.019, 8.234], [5.412, 4.876, 8.105], [2.955, 1.815, 12.987], [0.62, 1.401, 9.57], [4.092, 8.384, 10.418], [1.871, 3.975, 6.789], [3.801, 4.771, 11.346], [6.883, 3.196, 5.824], [3.919, 5.977, 12.466], [0.882, 7.968, 16.499], [3.531, 8.483, 6.098], [8.074, 4.186, 13.295], [0.426, 2.668, 5.064], [1.299, 7.363, 11.458], [5.512, 3.273, 8.219], [0.095, 1.511, 8.052], [8.848, 5.005, 9.967], [8.408, 7.56, 12.206], [0.343, 6.131, 11.096], [0.409, 8.408, 12.319], [6.562, 4.777, 5.695], [2.746, 2.931, 14.125], [7.232, 1.61, 12.51], [8.749, 9.993, 9.125], [9.449, 0.382, 7.954], [4.343, 6.039, 6.019], [8.344, 2.953, 5.217], [6.896, 3.099, 13.176], [5.295, 2.953, 9.764], [5.975, 9.412, 11.944], [0.892, 5.282, 6.89], [4.426, 1.811, 5.977], [4.299, 2.592, 7.4], [5.72, 2.302, 5.129], [7.668, 1.923, 23.165], [0.526, 2.788, 19.462], [2.415, 0.779, 23.585], [0.685, 8.329, 19.503], [4.167, 1.93, 23.165], [5.914, 9.605, 19.959], [9.054, 1.295, 17.1], [2.412, 6.033, 23.593], [0.664, 3.183, 21.586], [9.415, 8.473, 23.534], [2.463, 4.716, 16.261], [7.448, 9.629, 17.879], [4.165, 2.941, 19.479], [5.92, 0.779, 23.588], [4.35, 4.275, 17.92], [4.093, 6.833, 17.786], [2.366, 1.839, 19.494], [7.554, 2.995, 19.471], [9.401, 4.323, 19.969], [0.662, 5.708, 21.778], [4.163, 7.183, 23.163], [2.49, 0.431, 17.94], [9.416, 9.841, 22.056], [5.983, 5.658, 18.159], [7.76, 8.338, 19.443], [5.903, 4.383, 19.904], [9.436, 5.595, 18.382], [4.211, 9.557, 17.907], [9.413, 6.031, 23.596], [0.664, 1.926, 23.166], [5.916, 9.844, 22.06], [7.184, 1.845, 17.664], [5.915, 6.035, 23.592], [2.349, 7.062, 19.573], [2.374, 9.604, 19.884], [2.508, 4.343, 19.863], [7.667, 0.458, 21.768], [5.914, 3.221, 23.54], [9.416, 3.218, 23.548], [2.414, 9.847, 22.056], [2.412, 8.474, 23.528], [0.664, 8.434, 21.576], [7.666, 7.18, 23.165], [0.664, 0.461, 21.77], [9.414, 4.59, 22.073], [7.674, 3.181, 21.587], [5.911, 8.475, 23.534], [5.902, 1.796, 19.874], [4.166, 8.435, 21.576], [0.581, 4.233, 18.026], [2.469, 5.47, 18.17], [5.775, 5.698, 16.105], [9.208, 1.87, 19.304], [5.853, 0.402, 18.39], [2.239, 7.878, 15.66], [7.67, 8.43, 21.578], [4.164, 5.707, 21.78], [4.282, 1.6, 17.9], [4.168, 0.461, 21.772], [5.915, 4.595, 22.07], [2.417, 3.22, 23.54], [8.73, 10.521, 15.676], [9.521, 7.026, 19.716], [1.048, 9.224, 17.6], [0.663, 7.182, 23.162], [5.948, 7.16, 19.508], [4.102, 8.21, 19.426], [9.414, 0.774, 23.586], [9.468, 9.513, 19.895], [7.667, 5.707, 21.779], [2.412, 4.594, 22.069], [4.167, 3.183, 21.583], [8.753, 4.962, 15.403], [2.414, 1.07, 16.112], [7.723, 4.476, 18.026], [7.677, 5.691, 11.577], [1.256, 2.889, 15.971], [7.888, 7.012, 17.757], [9.56, 2.741, 15.87], [7.93, 8.594, 15.995], [5.59, 0.119, 13.685], [4.352, 7.409, 15.624], [5.861, 8.948, 15.052], [0.8, 10.232, 14.422], [0.566, 1.504, 17.759], [0.673, 6.746, 17.629], [4.402, 3.998, 15.54], [5.922, 2.662, 14.365], [10.037, 8.033, 15.644], [4.111, 5.653, 14.009]]}, "notes_on_the_results": {"known_limit": "Where our DFT code holds a lanthanide's 4f shell in the core, it uses pslibrary's PAW files with an added f projector. That projector was set by agreement with VASP, so a repeat in VASP isn't wholly independent. "}, "run_times": ["melt and quench of 2 cells with the learned potential PET-MAD, 64 runs (162 atoms): 2,609 to 7,715 s each on 4 vCPUs (AMD EPYC, Intel Xeon).", "r²SCAN relaxation in our DFT code, 124 runs (162 atoms): 99 to 851 s each on 16 vCPUs (AMD EPYC, Intel Xeon).", "HSE06 single point in our DFT code, 4 runs (162 atoms): 441 to 795 s each on 16 vCPUs (AMD EPYC, Intel Xeon)."]}